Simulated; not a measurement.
{"subject": "A step of wet etching: the Si–O bond of Si(OSiH₃)F₂–OSiH₃, attacked in water by OH⁻, with 4 further water molecules", "context": "The cluster is a free molecule that stands for one site of SiO₂, with no lattice to hold it. The etchant is met in TMAH, KOH and ammonia baths. Clusters and etchants are crossed systematically, so this needn't be a workable etch, and one step's rate isn't a film's etch rate.", "cluster_smiles": "F[Si:1](F)(O[SiH3])[O:2][SiH3]", "etchant_smiles": "[OH-:3]", "numbered_atoms": "1 is the centre, 2 leaves it, and 3 or an atom like it attacks. Protons on N, O, S and halogens are free to move, so the names are of the starting forms.", "total_charge": -1, "method": {"search": "A learned potential (OrbMol-v2), with a correction for the solvent that we fitted to DFT, searched at random for the complexes, intermediates and saddles, with protons passing directly or by way of the other molecules. It kept only paths on which the named etchant breaks the named bond, though a water may bind the centre too, and which leave the cluster's other bonds whole. So an attack by another of the molecules, on another bond or on a capping group may be faster. Most of that search ran on a quicker network that we taught to copy the potential, which then refined the lowest. All structures are closed shells, so no path by way of radicals, or of the solid's own electrons and holes, was searched.", "structures_and_vibrations": "B3LYP-D4 in PySCF, in a C-PCM continuum of water with SMD's radii (but at least 2 Å for metals), then converged the lowest candidates, followed each saddle downhill to both its ends by relaxations in short steps, and gave the vibrations, by differences of its forces. Its basis is def2-SVP on H to F, and def2-TZVP on heavier atoms without the main groups' f functions, with diffuse functions on N, chalcogens and halogens. Every structure, vibration and energy here is from DFT or beyond. ", "energies": "Final energies are single points by PySCF, in the def2-TZVPD basis with density fitting, in SMD's continuum of water at 25 °C, with SMD18's radii for Br and I and at least 2 Å for each metal. Elements past Kr have def2's scalar-relativistic core potentials, and there is no other relativity, no spin–orbit coupling and no counterpoise correction. The second continuum is C-PCM, with 1.2 times the van der Waals radii (1.32 Å for H, and at least 2.4 Å for metals) and no surface tensions. The values in a vacuum are on the same structures. There most ions with two or more negative charges don't bind their last electrons, which only the basis holds in. CCSD(T) is a composite estimate of its basis limit in a vacuum, with ωB97M-V's solvation energy added: Hartree–Fock in quadruple zeta, MP2's correlation extrapolated from triple and quadruple zeta (both by PySCF), and Psi4's DLPNO-CCSD(T) less its local MP2 in triple zeta, with its normal cut-offs, but for a tight one on pairs and looser ones on triples. The bases are jun-cc-pV(n+d)Z for H, B to F and Al to Cl, cc-pwCVnZ for the d block, and aug-cc-pwCVnZ less its highest diffuse shell for the heavier p block, with core potentials from Cu on. The d block's outer cores and the heavier p block's d shells are correlated, and other cores are frozen. On 14 small reactions of ours, the local approximation was 0.014 eV (0.6% of their mean size) from canonical CCSD(T) on average, and at most 0.04 eV (3%), and bound every complex a little too weakly.", "charges_and_bond_orders": "Charges, Wiberg's bond orders (both in intrinsic atomic orbitals) and frontier levels are ωB97M-V's in SMD. Atoms are numbered by their lines in that point's own structure, and angles are in degrees.", "free_energies": "A free energy adds to each method's energy the zero-point and thermal terms of a rigid rotor and harmonic oscillator, with Grimme's free-rotor entropy for soft modes, at 1 mol/L. Each state is the lowest arrangement that was found for it, with no symmetry number or entropy of conformers, so values are for one bond. Changes of conformer and of hydrogen bonds, the moves of protons away from an intermediate's centre or within the reactants' and products' complexes, and a metal's uptake of water are all taken to be fast.", "barriers_and_rates": "The barrier is the largest rise in free energy along the path, from the separate reactants, their complex, or any intermediate that is reached before that rise's top. B3LYP-D4, with estimated thermal terms, judges which minima off the path are so reached. But where such a minimum seemed deep enough to raise the barrier, and its way in lay within about 30 kJ/mol of that top, ωB97M-V at 25 °C settles it for all methods. Every method's barrier is along the path that is lowest by ωB97M-V, which needn't be its own lowest. Rates are Eyring's, with no tunnelling or recrossing. The continuum is that of pure water at 25 °C at every temperature, which is a rough stand-in for a hot or concentrated bath, and its own entropy is counted in the energy. Bringing molecules together costs a gas's entropy here, so a barrier from the separate reactants probably grows too fast with temperature, by roughly 15 kJ/mol in 100 K, and these rates give no reliable activation energy."}, "known_errors": "These calculations missed their check against measurements, in every method. On 31 measured rates of molecules in water, ωB97M-V's barriers are 13 kJ/mol (17%) off on average, which is over a hundredfold in rate. It orders 49 of 53 clearly different pairs of molecules' rates rightly, but its differences are about as far off as the measured ones are large. Against 19 etch rates of Si, Ge and their compounds, each taken as one site's barrier, it's 27 kJ/mol (30%) off, and orders only 16 of 21 clear pairs rightly, so it doesn't predict selectivities. Its 22 activation energies are 30 kJ/mol (51%) too low on average. No molecule tested an oxidation, fluoride's attack on Si, or any bond of Si or Ge but Si–O, and nothing tested HfO₂, ZrO₂, a low-k film or any III–V compound but AlN. For Si–O bonds, ωB97M-V's barriers are 13 kJ/mol (19%) too high on average for four methylsiloxanes with H₃O⁺ and OH⁻, but 30 (30%) too low against six etch rates of silica. Water's own path also runs in such a bath, so a barrier above water's doesn't mean that this etchant slows the step. In our own tests, three new searches in place of the one, with an earlier and less thorough way of following them up, moved 102 barriers by 4 kJ/mol (6%) on average, 13 of them by over 10, and by at most 26. Converging and vibrating the structures again in a triple-zeta basis on every atom moved 21 smaller cases' barriers by 1.2 kJ/mol (1.4%) on average, and by at most 4. The forces leave out the grid's response. Adding it, on a finer grid, moved 34 structures' free energies by 0.3 kJ/mol on average (0.4% of a typical barrier), and by at most 3.", "separate_reactants": {"about": "The zero of every level is the cluster alone at 1 mol/L, and the etchant together with its waters at 1 mol/L, each in the continuum. The etchant's waters are arranged as in a further search, for forms with fewer hydrogen bonds, whose softer vibrations lower the free energy. ", "cluster": {"centre": "Si2", "centre's_charge": 2.09, "centre's_neighbours": [{"atoms": "Si2–O6", "group": "O(Si), which leaves", "length_ang": 1.59, "bond_order": 0.78, "charge": -1.02, "hydrogen_bonds_accepted": 0}, {"atoms": "Si2–F1", "group": "F", "length_ang": 1.597, "bond_order": 0.64, "charge": -0.58, "hydrogen_bonds_accepted": 0, "angle_from_the_leaving_atom": 109}, {"atoms": "Si2–F3", "group": "F", "length_ang": 1.596, "bond_order": 0.64, "charge": -0.58, "hydrogen_bonds_accepted": 0, "angle_from_the_leaving_atom": 109}, {"atoms": "Si2–O4", "group": "O(Si)", "length_ang": 1.589, "bond_order": 0.78, "charge": -1.02, "hydrogen_bonds_accepted": 0, "angle_from_the_leaving_atom": 115}], "highest_filled_eV": -11.351, "lowest_empty_eV": 0.655, "imaginary_modes_counted_as_real_per_cm": ["36i"]}, "etchant_with_its_waters": {"molecules": "OH⁻ + 4 H₂O", "highest_filled_eV": -9.997}}, "mechanism": "associative: the centre takes a new group, and the bond breaks afterwards", "lowest_path_found": [{"point": "the reactants' complex", "molecules": "Si₃H₆O₂F₂ + OH⁻ + 4 H₂O", "free_energy_at_25_C_kJ_per_mol": {"ωB97M-V": 35.4, "PBE0-D3(BJ)": 39.1, "r²SCAN-D4": 32.3, "LC-ωPBE-D3(BJ)": 41.1, "ωB97M-V in C-PCM": 33.6}, "energy_without_thermal_terms_by_ωB97M-V_kJ_per_mol": -35.7, "centre": "Si2", "centre's_charge": 2.05, "centre's_neighbours": [{"atoms": "Si2–O6", "group": "O(Si), which leaves", "length_ang": 1.595, "bond_order": 0.77, "charge": -1.01, "hydrogen_bonds_accepted": 0}, {"atoms": "Si2–F1", "group": "F", "length_ang": 1.596, "bond_order": 0.64, "charge": -0.57, "hydrogen_bonds_accepted": 0, "angle_from_the_leaving_atom": 112}, {"atoms": "Si2–F3", "group": "F", "length_ang": 1.604, "bond_order": 0.63, "charge": -0.58, "hydrogen_bonds_accepted": 0, "angle_from_the_leaving_atom": 106}, {"atoms": "Si2–O4", "group": "O(Si)", "length_ang": 1.594, "bond_order": 0.77, "charge": -1.01, "hydrogen_bonds_accepted": 0, "angle_from_the_leaving_atom": 117}]}, {"point": "saddle 1", "what": "Between the two ends of its descents, Si2–O8 forms and H26 moves from O8 to O12.", "unstable_mode_per_cm": "234i", "that_mode_mostly_changes": ["O12–H26", "Si2–O8", "O8–H26"], "free_energy_at_25_C_kJ_per_mol": {"ωB97M-V": 39.3, "PBE0-D3(BJ)": 42.0, "r²SCAN-D4": 34.2, "LC-ωPBE-D3(BJ)": 44.5, "ωB97M-V in C-PCM": 36.2}, "energy_without_thermal_terms_by_ωB97M-V_kJ_per_mol": -30.9, "centre": "Si2", "centre's_charge": 2.01, "centre's_neighbours": [{"atoms": "Si2–O6", "group": "O(Si), which leaves", "length_ang": 1.61, "bond_order": 0.75, "charge": -1.01, "hydrogen_bonds_accepted": 0}, {"atoms": "Si2–F1", "group": "F", "length_ang": 1.608, "bond_order": 0.62, "charge": -0.57, "hydrogen_bonds_accepted": 0, "angle_from_the_leaving_atom": 117}, {"atoms": "Si2–F3", "group": "F", "length_ang": 1.635, "bond_order": 0.58, "charge": -0.61, "hydrogen_bonds_accepted": 0, "angle_from_the_leaving_atom": 99}, {"atoms": "Si2–O4", "group": "O(Si)", "length_ang": 1.61, "bond_order": 0.75, "charge": -1.01, "hydrogen_bonds_accepted": 0, "angle_from_the_leaving_atom": 120}, {"atoms": "Si2–O8", "group": "OH₂", "length_ang": 2.355, "bond_order": 0.2, "charge": -0.77, "hydrogen_bonds_accepted": 1, "angle_from_the_leaving_atom": 83}], "other_changing_bonds": [{"atoms": "O8–H26", "length_ang": 1.107, "bond_order": 0.54}, {"atoms": "O12–H26", "length_ang": 1.352, "bond_order": 0.32}]}, {"point": "intermediate 1", "what": "an adduct", "molecules": "Si₃H₇O₃F₂⁻ + 4 H₂O", "free_energy_at_25_C_kJ_per_mol": {"ωB97M-V": -48.1, "PBE0-D3(BJ)": -38.5, "r²SCAN-D4": -45.1, "LC-ωPBE-D3(BJ)": -40.6, "ωB97M-V in C-PCM": -52.6}, "energy_without_thermal_terms_by_ωB97M-V_kJ_per_mol": -136.8, "centre": "Si2", "centre's_charge": 1.93, "centre's_neighbours": [{"atoms": "Si2–O6", "group": "O(Si), which leaves", "length_ang": 1.684, "bond_order": 0.64, "charge": -1.0, "hydrogen_bonds_accepted": 1}, {"atoms": "Si2–F1", "group": "F", "length_ang": 1.743, "bond_order": 0.45, "charge": -0.64, "hydrogen_bonds_accepted": 0, "angle_from_the_leaving_atom": 90}, {"atoms": "Si2–F3", "group": "F", "length_ang": 1.706, "bond_order": 0.5, "charge": -0.65, "hydrogen_bonds_accepted": 0, "angle_from_the_leaving_atom": 90}, {"atoms": "Si2–O4", "group": "O(Si)", "length_ang": 1.668, "bond_order": 0.68, "charge": -1.02, "hydrogen_bonds_accepted": 0, "angle_from_the_leaving_atom": 119}, {"atoms": "Si2–O8", "group": "OH", "length_ang": 1.67, "bond_order": 0.71, "charge": -0.9, "hydrogen_bonds_accepted": 1, "angle_from_the_leaving_atom": 119}]}, {"point": "saddle 2", "what": "Between the two ends of its descents, Si2–O6 breaks.", "unstable_mode_per_cm": "71i", "that_mode_mostly_changes": ["Si2–O6"], "free_energy_at_25_C_kJ_per_mol": {"ωB97M-V": 19.4, "PBE0-D3(BJ)": 20.8, "r²SCAN-D4": 11.9, "LC-ωPBE-D3(BJ)": 26.7, "ωB97M-V in C-PCM": 12.8}, "energy_without_thermal_terms_by_ωB97M-V_kJ_per_mol": -64.5, "centre": "Si2", "centre's_charge": 2.03, "centre's_neighbours": [{"atoms": "Si2–O6", "group": "O(Si), which leaves", "length_ang": 2.729, "bond_order": 0.09, "charge": -1.04, "hydrogen_bonds_accepted": 2}, {"atoms": "Si2–F1", "group": "F", "length_ang": 1.621, "bond_order": 0.6, "charge": -0.6, "hydrogen_bonds_accepted": 0, "angle_from_the_leaving_atom": 176}, {"atoms": "Si2–F3", "group": "F", "length_ang": 1.603, "bond_order": 0.63, "charge": -0.57, "hydrogen_bonds_accepted": 0, "angle_from_the_leaving_atom": 75}, {"atoms": "Si2–O4", "group": "O(Si)", "length_ang": 1.596, "bond_order": 0.76, "charge": -1.01, "hydrogen_bonds_accepted": 0, "angle_from_the_leaving_atom": 79}, {"atoms": "Si2–O8", "group": "OH", "length_ang": 1.608, "bond_order": 0.81, "charge": -0.92, "hydrogen_bonds_accepted": 1, "angle_from_the_leaving_atom": 80}]}, {"point": "the products' complex", "molecules": "Si₂H₅O₃F₂⁻ + SiH₄O + 3 H₂O", "free_energy_at_25_C_kJ_per_mol": {"ωB97M-V": -39.4, "PBE0-D3(BJ)": -30.6, "r²SCAN-D4": -38.3, "LC-ωPBE-D3(BJ)": -31.3, "ωB97M-V in C-PCM": -41.0}, "energy_without_thermal_terms_by_ωB97M-V_kJ_per_mol": -127.3, "centre": "Si2", "centre's_charge": 1.93, "centre's_neighbours": [{"atoms": "Si2–O6", "group": "OH(Si), which leaves", "length_ang": 3.63, "bond_order": 0, "charge": -0.91, "hydrogen_bonds_accepted": 1}, {"atoms": "Si2–F1", "group": "F", "length_ang": 1.758, "bond_order": 0.44, "charge": -0.62, "hydrogen_bonds_accepted": 1}, {"atoms": "Si2–F3", "group": "F", "length_ang": 1.71, "bond_order": 0.49, "charge": -0.65, "hydrogen_bonds_accepted": 0}, {"atoms": "Si2–O4", "group": "O(Si)", "length_ang": 1.664, "bond_order": 0.67, "charge": -1.02, "hydrogen_bonds_accepted": 0}, {"atoms": "Si2–O8", "group": "OH", "length_ang": 1.675, "bond_order": 0.68, "charge": -0.89, "hydrogen_bonds_accepted": 1}, {"atoms": "Si2–O12", "group": "OH", "length_ang": 1.675, "bond_order": 0.71, "charge": -0.92, "hydrogen_bonds_accepted": 0}]}], "barrier": {"at_25_C_kJ_per_mol": {"ωB97M-V": 67.5, "PBE0-D3(BJ)": 59.2, "r²SCAN-D4": 57.1, "LC-ωPBE-D3(BJ)": 67.2, "ωB97M-V in C-PCM": 65.5}, "range_over_the_methods_kJ_per_mol": 10.4, "that_range_as_percent_of_ωB97M-V's_barrier": 15, "by_ωB97M-V_it_runs": "from intermediate 1 to saddle 2", "its_parts_by_ωB97M-V_kJ_per_mol": {"energy_in_a_vacuum": 46.1, "the_continuum": 26.2, "zero_point_energy": -5.8, "thermal_enthalpy": -1.9, "minus_T_times_entropy": 3.0}, "the_same_rise_by_the_structures'_B3LYP-D4_kJ_per_mol": 55.6}, "rates": [{"celsius": 25, "barrier_by_ωB97M-V_kJ_per_mol": 67.5, "log10_of_the_rate_per_second_with_1_mol_per_L_of_etchant": {"ωB97M-V": 1.0, "PBE0-D3(BJ)": 2.4, "r²SCAN-D4": 2.8, "LC-ωPBE-D3(BJ)": 1.0, "ωB97M-V in C-PCM": 1.3}}, {"celsius": 80, "barrier_by_ωB97M-V_kJ_per_mol": 68.3, "log10_of_the_rate_per_second_with_1_mol_per_L_of_etchant": {"ωB97M-V": 2.8, "PBE0-D3(BJ)": 4.0, "r²SCAN-D4": 4.3, "LC-ωPBE-D3(BJ)": 2.8, "ωB97M-V in C-PCM": 3.1}}], "net_reaction": {"about": "That bond's reaction with the neutral reagent, between separate molecules in the continuum with no explicit water, each at 1 mol/L but for water, which is pure. Against eight measured equilibria, ωB97M-V's net reactions are 28 kJ/mol (109%) too favourable for the four in which HF replaces a borate's OH, and 6 (47%) off on average for the rest.", "smiles": "F[Si](F)(O[SiH3])O[SiH3] + O >> O[SiH3] + O[Si](F)(F)O[SiH3]", "free_energy_at_25_C_kJ_per_mol": {"ωB97M-V": 6.5, "PBE0-D3(BJ)": 7.6, "r²SCAN-D4": 5.5, "LC-ωPBE-D3(BJ)": 9.4, "CCSD(T)": 9.1, "ωB97M-V in C-PCM": 7.0}, "energy_without_thermal_terms_by_ωB97M-V_kJ_per_mol": 17.1}, "other_saddles_or_held_points": {"about": "These are the structures' own B3LYP-D4 energies, with no thermal terms, above the reactants' complex. None is on the paths above.", "list": [{"between": ["intermediate 1", "an adduct"], "is_a_saddle": true, "energy_kJ_per_mol": -46.8, "changing_bonds_ang": ["Si–O 2.81"]}, {"between": ["the products' complex", "an adduct"], "is_a_saddle": true, "energy_kJ_per_mol": -30.2, "changing_bonds_ang": ["Si–O 2.42"]}, {"between": ["an adduct", "an adduct"], "is_a_saddle": true, "energy_kJ_per_mol": -13.5, "changing_bonds_ang": ["O–H 1.08", "O–H 1.22", "O–H 1.20", "O–H 1.40"]}, {"between": ["an adduct", "an adduct"], "is_a_saddle": true, "energy_kJ_per_mol": -10.2, "changing_bonds_ang": ["O–H 1.41", "O–H 1.30", "O–H 1.02", "O–H 1.14", "O–H 1.07", "O–H 1.55"]}, {"between": ["an adduct", "an adduct"], "is_a_saddle": true, "energy_kJ_per_mol": -5.4, "changing_bonds_ang": ["O–H 1.45", "O–H 1.28", "O–H 1.06", "O–H 1.15"]}, {"between": ["the products' complex", "an adduct"], "is_a_saddle": true, "energy_kJ_per_mol": -5.1, "changing_bonds_ang": ["Si–O 1.86", "O–H 1.42", "O–H 1.29", "O–H 1.02", "O–H 1.14", "O–H 1.07", "O–H 1.55"]}, {"between": ["intermediate 1", "an adduct"], "is_a_saddle": true, "energy_kJ_per_mol": -5.1, "changing_bonds_ang": ["O–H 1.28", "O–H 1.09", "O–H 1.38", "O–H 1.16"]}, {"between": ["the reactants' complex", "an adduct"], "is_a_saddle": true, "energy_kJ_per_mol": 8.3, "changing_bonds_ang": ["Si–O 2.35"]}]}, "starts_in_the_search": 8123, "series": ["Si–OSiH₃, with F or OSiH₃ on the centre, in which what changes is the number of OSiH₃ groups on the centre", "Si(OSiH₃)–OSiH₃, with OH or F on the centre, in which what changes is the number of F groups on the centre", "Si(OSiH₃)F₂–OSiH₃ with each etchant"], "structures_ang": {"the separate cluster": ["F 0.261 2.665 0.626", "Si -0.542 1.388 0.104", "F -1.991 1.951 -0.260", "O 0.155 0.840 -1.214", "Si 0.895 -0.224 -2.245", "O -0.681 0.331 1.283", "Si -0.407 -1.057 2.145", "H 0.279 -0.064 -3.579", "H 0.693 -1.600 -1.737", "H 2.336 0.105 -2.293", "H 0.588 -1.880 1.422", "H 0.105 -0.674 3.479", "H -1.691 -1.781 2.269"], "the reactants' complex": ["F 1.351 0.962 -0.796", "Si 2.067 -0.068 0.191", "F 3.586 0.448 0.186", "O 1.548 0.091 1.691", "Si 0.469 -0.313 2.883", "O 2.097 -1.544 -0.411", "Si 1.389 -3.031 -0.603", "O -0.784 -0.811 0.010", "O -0.890 -0.608 -2.789", "O -0.113 3.256 0.945", "O -2.027 1.932 -2.471", "O -1.872 1.521 0.073", "H 0.144 -1.753 2.809", "H 1.155 -0.024 4.164", "H -0.749 0.512 2.777", "H 0.503 -3.016 -1.785", "H 2.495 -3.990 -0.821", "H 0.638 -3.400 0.615", "H -1.386 -1.459 0.401", "H -1.274 0.299 -2.802", "H -0.815 -0.798 -1.827", "H -0.805 2.586 0.624", "H 0.677 3.053 0.426", "H -2.719 1.580 0.536", "H -1.426 2.667 -2.661", "H -1.265 0.094 0.087", "H -1.996 1.815 -1.452"], "saddle 1": ["F 1.327 0.817 -1.116", "Si 1.943 -0.176 -0.012", "F 3.506 0.248 -0.243", "O 1.774 0.270 1.526", "Si 0.903 0.277 2.928", "O 2.037 -1.738 -0.394", "Si 1.282 -3.189 -0.619", "O -0.367 -0.622 0.082", "O -1.406 -0.898 -2.514", "O 0.119 3.376 0.142", "O -2.926 1.426 -2.053", "O -1.688 1.442 0.248", "H 1.869 0.453 4.036", "H -0.060 1.399 2.920", "H 0.183 -1.008 3.091", "H 0.391 -3.488 0.526", "H 0.505 -3.169 -1.877", "H 2.346 -4.215 -0.703", "H -0.700 -1.264 0.725", "H -1.967 -0.091 -2.487", "H -0.994 -0.907 -1.621", "H -0.580 2.654 0.212", "H 0.827 2.964 -0.374", "H -2.237 1.454 1.045", "H -2.623 2.212 -2.531", "H -0.979 0.291 0.205", "H -2.487 1.484 -1.140"], "intermediate 1": ["F -1.743 0.772 -0.984", "Si -0.760 -0.578 -0.483", "F 0.204 -1.890 0.025", "O -1.939 -1.634 -1.009", "Si -3.424 -1.429 -1.686", "O -0.824 -0.018 1.105", "Si -1.704 1.206 1.787", "O 0.438 -0.012 -1.500", "O 3.019 -0.989 -1.350", "O 1.443 2.394 -0.630", "O 3.223 0.740 0.772", "O 1.490 -0.507 2.568", "H -3.982 -2.786 -1.912", "H -4.343 -0.687 -0.788", "H -3.348 -0.730 -2.993", "H -1.296 2.538 1.283", "H -1.423 1.147 3.243", "H -3.158 1.013 1.575", "H 0.654 -0.463 2.049", "H 3.134 -1.902 -1.048", "H 1.290 -0.507 -1.469", "H 1.851 2.878 -1.363", "H 1.026 1.600 -1.046", "H 3.190 -0.428 -0.550", "H 2.649 1.411 0.337", "H 2.639 0.313 1.442", "H 1.697 -1.452 2.627"], "saddle 2": ["F -2.719 -1.992 -1.886", "Si -1.504 -1.019 -1.432", "F -1.176 -0.305 -2.829", "O -0.380 -2.056 -0.976", "Si 0.969 -2.704 -0.296", "O 0.570 0.663 -0.870", "Si 1.686 0.824 -2.017", "O -2.212 -0.067 -0.347", "O -0.264 2.555 2.543", "O 0.979 0.296 1.639", "O -1.227 2.333 -0.109", "O -1.449 -0.875 2.342", "H 2.148 -1.839 -0.504", "H 1.200 -4.012 -0.952", "H 0.738 -2.910 1.150", "H 1.388 1.950 -2.958", "H 3.048 1.105 -1.457", "H 1.846 -0.393 -2.871", "H -1.897 0.883 -0.198", "H 0.257 1.741 2.328", "H -0.922 2.263 3.192", "H 0.894 0.408 0.626", "H 1.886 0.008 1.815", "H -0.419 1.828 -0.453", "H -1.005 2.516 0.831", "H -1.898 -0.658 1.504", "H -0.536 -0.545 2.186"], "the products' complex": ["F 1.283 0.492 1.200", "Si 1.326 -0.276 -0.380", "F 1.309 -1.052 -1.905", "O 2.934 0.120 -0.548", "Si 4.035 0.904 0.386", "O -2.126 -0.388 -1.496", "Si -2.152 -1.903 -2.156", "O 0.173 0.800 -0.945", "O -0.828 -0.226 2.786", "O -2.849 0.579 1.065", "O -1.088 2.663 0.646", "O 0.900 -1.699 0.392", "H 4.253 0.211 1.680", "H 3.633 2.308 0.648", "H 5.314 0.911 -0.366", "H -1.419 -2.882 -1.314", "H -3.578 -2.295 -2.237", "H -1.558 -1.910 -3.517", "H -0.142 1.496 -0.320", "H -0.035 -0.002 2.252", "H -0.757 -1.180 2.940", "H -2.693 0.136 0.204", "H -2.188 0.183 1.681", "H -1.827 2.024 0.804", "H -1.469 3.360 0.092", "H 0.792 -2.442 -0.218", "H -1.243 0.066 -1.373"]}, "run_times": ["search by a learned potential (OrbMol-v2) plus a model of solvation (27 atoms): 799 s on 32 vCPUs (AMD EPYC).", "convergence of saddles, with the descents to their ends, by B3LYP-D4 in C-PCM water, in PySCF, 10 runs (27 atoms): 292 to 1,020 s each on 8 vCPUs (AMD EPYC, Intel Xeon).", "relaxation of the lowest candidates by B3LYP-D4 in C-PCM water, in PySCF, 3 runs (27 atoms): 332 to 476 s each on 8 vCPUs (AMD EPYC, Intel Xeon).", "vibrations by B3LYP-D4 in C-PCM water, in PySCF, 5 runs (27 atoms): 544 to 677 s each on 32 vCPUs (AMD EPYC, Intel Xeon).", "def2-TZVPD single points in PySCF, in four functionals in SMD water, and in ωB97M-V also in C-PCM and a vacuum, 15 runs (3 to 27 atoms): 18 to 1,846 s each on 4 vCPUs (AMD EPYC, Intel Xeon).", "search by a learned potential (OrbMol-v2) plus a model of solvation, 2 runs (13 to 14 atoms): 125 to 384 s each on 16 vCPUs (AMD EPYC).", "relaxation of the lowest candidates by B3LYP-D4 in C-PCM water, in PySCF, 5 runs (3 to 14 atoms): 17 to 294 s each on 4 vCPUs (AMD EPYC).", "vibrations by B3LYP-D4 in C-PCM water, in PySCF (13 atoms): 110 s on 16 vCPUs (Intel Xeon).", "search by a learned potential (OrbMol-v2) plus a model of solvation, with no result as it stopped with an error: 64 s on 16 vCPUs (AMD EPYC).", "vibrations by B3LYP-D4 in C-PCM water, in PySCF, 4 runs (3 to 14 atoms): 7 to 258 s each on 4 vCPUs (AMD EPYC, Intel Xeon).", "search by a learned potential (OrbMol-v2) plus a model of solvation, 3 runs (3 to 10 atoms): 10 to 237 s each on 4 vCPUs (AMD EPYC, Intel Xeon)."]}